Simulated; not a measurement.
{"formula": "ScGa2MoO6", "space_group": "C2/c", "property": "refractive index and optical absorption", "method": {"name": "r²SCAN+U by independent particles, moved to HSE06's gap, without excitons, local fields, phonons or spin–orbit coupling", "program": "dft", "known_error": "We have no test on magnets, and in our tests on 54 other crystals with direct gaps over 1.2 eV, it missed the refractive index measured below the gap by 3% on average."}, "notes": ["In a magnet one shift for all transitions is crude, and those within an ion's own shell, which colour many such crystals, are missing.", "The onsets share the error of HSE06's gap. In our one test on a magnet of a 4d or 5d metal HSE06's gap was about 2 eV wider than the measured one, and in 44 magnetic insulators of 3d metals it missed by 0.7 eV on average.", "The remaining notes are on the crystal's structure and ground state.", "The gap in r²SCAN+U may be too narrow, but a U on Mo or W can also open a gap in a crystal that is really a metal.", "r²SCAN+U can choose the wrong magnetic order, or give one to a crystal that really has none."], "caution": "Some of these results are doubtful; see the notes after them.", "values": {"refractive_index_at_long_wavelengths": 2.02, "electronic_permittivity": 4.06, "refractive_index_at_589_nm": 2.07, "refractive_index_at_589_nm_by_polarisation": {"nearly perpendicular to the bc plane": 2.02, "along b": 2.08, "at 3° from c": 2.11}, "birefringence_at_long_wavelengths": 0.08, "birefringence_at_589_nm": 0.088, "abbe_number": 25, "onset_of_direct_absorption_at_1_per_μm_eV": 3.43, "onset_above_band_gap_eV": 0.66, "onset_of_direct_absorption_at_10_per_μm_eV": 4.62, "direct_absorption_at_589_nm_per_μm": 0, "efficiency_of_an_ideal_solar_cell_0.5_μm_thick_by_direct_absorption_percent": 1.9}, "structure": {"cell": {"a": 9.707, "b": 9.162, "c": 5.419, "beta": 100.09}, "sites": [["Sc", "4e", 0, 0.0979, 0.25], ["Ga", "8f", 0.1907, 0.4101, 0.3021], ["Mo", "4e", 0, 0.729, 0.25], ["O", "8f", 0.1135, 0.0892, 0.6226], ["O", "8f", 0.1161, 0.2536, 0.1195], ["O", "8f", 0.1355, 0.4249, 0.6126]], "relaxed_in": "r²SCAN+U (U = 2.7 eV on Mo)", "starting_structure": "a calculated one from the Alexandria database"}, "ground_state": {"method": "r²SCAN+U", "program": "dft", "energy_above_hull_meV_per_atom": 13, "magnetic_order": "antiferromagnetic"}, "notes_on_the_results": {"notes": ["Every transition is moved up by 0.07 eV, which makes the least direct gap 2.95 eV, as in HSE06. The band gap in HSE06 is 2.76 eV, and without phonons nothing is absorbed between the two.", "The transition across r²SCAN+U's least direct gap, at Γ, is weak: its Kane energy 2|p|²/m is 0.05 eV, as a mean over polarisations. The first transition at that point whose mean Kane energy is 1 eV or more lies 1.31 eV higher.", "Direct absorption that is under 1 per μm, but can still matter in a thick piece, begins at the least direct gap of 2.95 eV.", "Some polarisation reaches 1 per μm at 3.32 eV, and at 3.46 eV all of them do, a spread of 0.14 eV. The first polarisation lies at 6° from c and the last along b, 90° apart.", "Up to 10 eV, the mean ε₂, smoothed, has peaks of 5.0 at 7.1 eV and 4.9 at 9.2 eV.", "Sunlight (AM1.5G) offers 3.4 mA/cm² above the band gap of 2.76 eV, of which a film 500 nm thick on a mirror, with no reflection at its front, absorbs 0.8 by direct transitions. With only the radiative loss of a perfect absorber with that gap, a film's efficiency would be 1.9%.", "HSE06 can hold up moments and open a false gap in a compound of a 4d or 5d metal that is really a metal, as many ruthenates and molybdates are."]}, "run_times": {"this_property": ["HSE06 single point with band energies (20 atoms, 36 k-points, bands at 4 k-points, spin-polarised): 84 s on 16 vCPUs (AMD EPYC).", "PBEsol+U single point (20 atoms, 12 k-points, spin-polarised): 12 s on 4 vCPUs (AMD EPYC).", "HSE06 single point (20 atoms, 36 k-points, spin-polarised): 2.0 min on 16 vCPUs (AMD EPYC).", "r²SCAN+U single point with independent-particle optics, 2 runs (20 atoms, 180 k-points, spin-polarised): 68 s (1 k-point for the optics, 51 empty bands) and 12 min (75 empty bands) on 16 vCPUs (AMD EPYC).", "Together these used 4.5 vCPU-hours."]}}